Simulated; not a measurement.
{"formula": "Ba3Mn2IrO9", "space_group": "R-3m", "property": "band gap", "method": {"name": "HSE06, without phonons or spin–orbit coupling", "program": "The DFT code (and the DFT code for the ground state's spin–orbit coupling)", "known_error": "In our tests on 44 magnetic insulators of 3d metals, HSE06 missed the measured gap, mostly an edge of absorption, by 0.7 eV on average, and was usually too wide."}, "notes": ["Whether the gap is direct is judged in the zone of the magnetic cell, which is twice as large as the crystal's primitive cell and folds its bands.", "HSE06 with spin–orbit coupling isn't set up here for magnets.", "Spin–orbit coupling, which is left out, may change this gap.", "An atomic sphere holds only a third to three quarters of a 4d or 5d ion's spin.", "The remaining notes are on the crystal's structure and ground state.", "The ground state's two gaps alone don't show whether spin–orbit coupling has inverted the bands.", "The magnetic orders were compared without spin–orbit coupling, which is strong on Ir, and can change which is lowest.", "r²SCAN+U can choose the wrong magnetic order, or give one to a crystal that really has none."], "caution": "Some of these results are doubtful; see the notes after them.", "values": {"band_gap_eV": 1.52, "gap_type": "indirect", "least_direct_gap_eV": 1.65, "band_gap_with_spin_orbit_eV": null, "sizes_of_the_largest_moments_within_atomic_spheres_μB": {"Mn": 2.67, "Ir": 0.49, "O": 0.1}}, "structure": {"cell": {"a": 5.675, "c": 21.682}, "sites": [["Ba", "3a", 0, 0, 0], ["Ba", "6c", 0, 0, 0.2226], ["Mn", "6c", 0, 0, 0.3796], ["Ir", "3b", 0, 0, 0.5], ["O", "9e", 0.5, 0, 0], ["O", "18h", 0.15, 0.85, 0.5623]], "relaxed_in": "r²SCAN+U (U = 1.7 eV on Mn)", "starting_structure": "a calculated one from the Materials Project"}, "ground_state": {"method": "r²SCAN+U", "program": "The DFT code, and the DFT code for spin–orbit coupling, in r²SCAN's locally collinear form", "energy_above_hull_meV_per_atom": 25, "band_gap_eV": 0.25, "band_gap_with_spin_orbit_eV": 0.38, "magnetic_order": "antiferromagnetic"}, "notes_on_the_results": {"notes": ["HSE06 can hold up moments and open a false gap in a compound of a 4d or 5d metal that is really a metal, as many ruthenates and molybdates are.", "The remaining notes are on the crystal's structure and ground state.", "In its magnetic order, a distortion strains the crystal by up to 0.8% and shifts atoms by up to 0.04 Å, which is averaged out in the structure that is given.", "That build's U acts on slightly different orbitals, and its runs started from the ground state's moments, but not from its filling of the orbitals. The two runs' gaps are 0.38 eV with the coupling and 0.27 eV without it. The gap with the coupling is given as it stands, so its difference from the ground state's own gap includes the change of PAW data. With the coupling, single spins ended up to 44° from their starting order and axis, so its changes include that.", "With spin–orbit coupling, Ir's spin density can point many ways within each atom, and r²SCAN has no unique form for that. The run with it takes the locally collinear form, which follows the spin's direction at each point. The gap and Ir's spin can depend strongly on that choice, and on the code. The projected form, which is the DFT code's default and takes only the spin along one axis, tends to give narrower gaps, and the multicollinear form wider ones. None is known to be the most accurate."]}, "run_times": {"this_property": ["HSE06 single point with band energies, 2 runs (30 atoms, 24 k-points, bands at 5 k-points, spin-polarised): 96 s to 2.8 min each on 16 vCPUs (AMD EPYC)."]}}